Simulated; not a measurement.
{"series": "Responses to fields and strains: Fluorite oxides with 4 Ta on cation sites and 1 cation vacancy, in a cell of 32 formula units, stress-free", "what_changes": "the host", "about": "These values are gathered from the members' own records, and the series may have further members that aren't given here. A pair of members is compared in the methods that have both. The methods disagree on it if two put it in opposite orders, each by more than any stated margin, and it's otherwise too close to tell if one is within that margin. Signs are counted likewise. A percentage is null where the mean size is within the margin. Agreement between methods doesn't show that they're right.", "quantities": [{"quantity": "the polar phase's mean static permittivity", "methods_and_checks": ["DFT, for one domain at 0 K, from structures that the learned potential PET-MAD proposed. Each functional has its own relaxations. Against measurements, the static permittivity of stress-free cells in r²SCAN+rVV10 had errors of −31 to +145% (8 values) in HfO2 and its alloys and −11 to +27% (6 values) in ZrO2 and its alloys."], "members": [{"member": "HfO2", "r²SCAN+rVV10": 22.9, "r²SCAN": 23.7, "PBEsol": 24.3, "LDA": 22.6, "HSE06": 22.9}, {"member": "ZrO2", "r²SCAN+rVV10": 26.4, "r²SCAN": 27.8, "PBEsol": 27.7, "LDA": 25.8, "HSE06": 27.0}], "agreement": {"margin": 0.3, "all methods": {"on_each_member's_sign": {"agree": 2, "disagree": 0}, "on_each_pair's_order": {"agree": 1, "disagree": 0}}, "r²SCAN against r²SCAN+rVV10": {"on_each_member's_sign": {"agree": 2, "disagree": 0}, "on_each_pair's_order": {"agree": 1, "disagree": 0}, "mean_difference": 1.1, "mean_absolute_difference_as_percent_of_the_mean_size": 4.5, "mean_absolute_difference_in_changes_between_members_as_percent_of_their_mean_size": 17.1}, "PBEsol against r²SCAN+rVV10": {"on_each_member's_sign": {"agree": 2, "disagree": 0}, "on_each_pair's_order": {"agree": 1, "disagree": 0}, "mean_difference": 1.35, "mean_absolute_difference_as_percent_of_the_mean_size": 5.5, "mean_absolute_difference_in_changes_between_members_as_percent_of_their_mean_size": 2.9}, "LDA against r²SCAN+rVV10": {"on_each_member's_sign": {"agree": 2, "disagree": 0}, "on_each_pair's_order": {"agree": 1, "disagree": 0}, "mean_difference": -0.45, "mean_absolute_difference_as_percent_of_the_mean_size": 1.8, "mean_absolute_difference_in_changes_between_members_as_percent_of_their_mean_size": 8.6}, "HSE06 against r²SCAN+rVV10": {"on_each_member's_sign": {"agree": 2, "disagree": 0}, "on_each_pair's_order": {"agree": 1, "disagree": 0}, "mean_difference": 0.3, "mean_absolute_difference_as_percent_of_the_mean_size": 1.2, "mean_absolute_difference_in_changes_between_members_as_percent_of_their_mean_size": 17.1}}}, {"quantity": "the polar phase's e33, in C/m²", "methods_and_checks": ["DFT, for one domain at 0 K, from structures that the learned potential PET-MAD proposed. Each functional has its own relaxations. Signs are for an axis along the polarisation, as counted from the fluorite structure. This quantity wasn't checked against measurements in HfO2 or ZrO2."], "members": [{"member": "HfO2", "r²SCAN+rVV10": -1.58, "r²SCAN": -1.37, "PBEsol": -1.53, "LDA": -1.66, "HSE06": -1.41}, {"member": "ZrO2", "r²SCAN+rVV10": -1.91, "r²SCAN": -1.87, "PBEsol": -1.77, "LDA": -2.03, "HSE06": -1.85}], "agreement": {"margin": 0.015, "all methods": {"on_each_member's_sign": {"agree": 2, "disagree": 0}, "on_each_pair's_order": {"agree": 1, "disagree": 0}}, "r²SCAN against r²SCAN+rVV10": {"on_each_member's_sign": {"agree": 2, "disagree": 0}, "on_each_pair's_order": {"agree": 1, "disagree": 0}, "mean_difference": 0.125, "mean_absolute_difference_as_percent_of_the_mean_size": 7.2, "mean_absolute_difference_in_changes_between_members_as_percent_of_their_mean_size": 51.5}, "PBEsol against r²SCAN+rVV10": {"on_each_member's_sign": {"agree": 2, "disagree": 0}, "on_each_pair's_order": {"agree": 1, "disagree": 0}, "mean_difference": 0.095, "mean_absolute_difference_as_percent_of_the_mean_size": 5.4, "mean_absolute_difference_in_changes_between_members_as_percent_of_their_mean_size": 27.3}, "LDA against r²SCAN+rVV10": {"on_each_member's_sign": {"agree": 2, "disagree": 0}, "on_each_pair's_order": {"agree": 1, "disagree": 0}, "mean_difference": -0.1, "mean_absolute_difference_as_percent_of_the_mean_size": 5.7, "mean_absolute_difference_in_changes_between_members_as_percent_of_their_mean_size": 12.1}, "HSE06 against r²SCAN+rVV10": {"on_each_member's_sign": {"agree": 2, "disagree": 0}, "on_each_pair's_order": {"agree": 1, "disagree": 0}, "mean_difference": 0.115, "mean_absolute_difference_as_percent_of_the_mean_size": 6.6, "mean_absolute_difference_in_changes_between_members_as_percent_of_their_mean_size": 33.3}}}, {"quantity": "the polar phase's d33 with its plane clamped, in pm/V", "methods_and_checks": ["DFT, for one domain at 0 K, from structures that the learned potential PET-MAD proposed. Each functional has its own relaxations. Signs are for an axis along the polarisation, as counted from the fluorite structure. This quantity wasn't checked against measurements in HfO2 or ZrO2."], "members": [{"member": "HfO2", "r²SCAN+rVV10": -4.28, "r²SCAN": -3.64, "PBEsol": -4.41, "LDA": -4.62, "HSE06": -3.69}, {"member": "ZrO2", "r²SCAN+rVV10": -5.69, "r²SCAN": -5.59, "PBEsol": -5.46, "LDA": -6.18, "HSE06": -5.38}], "agreement": {"margin": 0.05, "all methods": {"on_each_member's_sign": {"agree": 2, "disagree": 0}, "on_each_pair's_order": {"agree": 1, "disagree": 0}}, "r²SCAN against r²SCAN+rVV10": {"on_each_member's_sign": {"agree": 2, "disagree": 0}, "on_each_pair's_order": {"agree": 1, "disagree": 0}, "mean_difference": 0.37, "mean_absolute_difference_as_percent_of_the_mean_size": 7.4, "mean_absolute_difference_in_changes_between_members_as_percent_of_their_mean_size": 38.3}, "PBEsol against r²SCAN+rVV10": {"on_each_member's_sign": {"agree": 2, "disagree": 0}, "on_each_pair's_order": {"agree": 1, "disagree": 0}, "mean_difference": 0.05, "mean_absolute_difference_as_percent_of_the_mean_size": 3.6, "mean_absolute_difference_in_changes_between_members_as_percent_of_their_mean_size": 25.5}, "LDA against r²SCAN+rVV10": {"on_each_member's_sign": {"agree": 2, "disagree": 0}, "on_each_pair's_order": {"agree": 1, "disagree": 0}, "mean_difference": -0.415, "mean_absolute_difference_as_percent_of_the_mean_size": 8.3, "mean_absolute_difference_in_changes_between_members_as_percent_of_their_mean_size": 10.6}, "HSE06 against r²SCAN+rVV10": {"on_each_member's_sign": {"agree": 2, "disagree": 0}, "on_each_pair's_order": {"agree": 1, "disagree": 0}, "mean_difference": 0.45, "mean_absolute_difference_as_percent_of_the_mean_size": 9.0, "mean_absolute_difference_in_changes_between_members_as_percent_of_their_mean_size": 19.9}}}, {"quantity": "the tetragonal phase's mean static permittivity", "methods_and_checks": ["DFT, for one domain at 0 K, from structures that the learned potential PET-MAD proposed. Each functional has its own relaxations. Against measurements, the static permittivity of stress-free cells in r²SCAN+rVV10 had errors of −31 to +145% (8 values) in HfO2 and its alloys and −11 to +27% (6 values) in ZrO2 and its alloys."], "members": [{"member": "HfO2", "note": "In every method the tetragonal cell has distorted with the cell's own period, and only 41 to 52% of the Hf and Zr that could have eight bonds keep them. That can halve its permittivity. The tetragonal phase's ions don't respond linearly to fields of ±1 MV/cm in r²SCAN+rVV10, so its linear values may hold only for much smaller ones.", "r²SCAN+rVV10": 39.4, "r²SCAN": 50.3, "PBEsol": 40.6, "LDA": 34.7, "HSE06": 41.1}, {"member": "ZrO2", "note": "In every method the tetragonal cell has distorted with the cell's own period, and only 52 to 74% of the Hf and Zr that could have eight bonds keep them. That can halve its permittivity. The tetragonal phase's atoms moved further after its cell was relaxed, which leaves a stress of 0.5 GPa in PBEsol.", "r²SCAN+rVV10": 44.5, "r²SCAN": 41.1, "PBEsol": 39.2, "LDA": 37.2, "HSE06": 37.4}], "agreement": {"margin": 0.4, "all methods": {"on_each_member's_sign": {"agree": 2, "disagree": 0}, "on_each_pair's_order": {"agree": 0, "disagree": 1}}, "r²SCAN against r²SCAN+rVV10": {"on_each_member's_sign": {"agree": 2, "disagree": 0}, "on_each_pair's_order": {"agree": 0, "disagree": 1}, "mean_difference": 3.75, "mean_absolute_difference_as_percent_of_the_mean_size": 17.0, "mean_absolute_difference_in_changes_between_members_as_percent_of_their_mean_size": 280.4}, "PBEsol against r²SCAN+rVV10": {"on_each_member's_sign": {"agree": 2, "disagree": 0}, "on_each_pair's_order": {"agree": 0, "disagree": 1}, "mean_difference": -2.05, "mean_absolute_difference_as_percent_of_the_mean_size": 7.7, "mean_absolute_difference_in_changes_between_members_as_percent_of_their_mean_size": 127.5}, "LDA against r²SCAN+rVV10": {"on_each_member's_sign": {"agree": 2, "disagree": 0}, "on_each_pair's_order": {"agree": 1, "disagree": 0}, "mean_difference": -6.0, "mean_absolute_difference_as_percent_of_the_mean_size": 14.3, "mean_absolute_difference_in_changes_between_members_as_percent_of_their_mean_size": 51.0}, "HSE06 against r²SCAN+rVV10": {"on_each_member's_sign": {"agree": 2, "disagree": 0}, "on_each_pair's_order": {"agree": 0, "disagree": 1}, "mean_difference": -2.7, "mean_absolute_difference_as_percent_of_the_mean_size": 10.5, "mean_absolute_difference_in_changes_between_members_as_percent_of_their_mean_size": 172.5}}}, {"quantity": "the monoclinic phase's mean static permittivity", "methods_and_checks": ["DFT, for one domain at 0 K, from structures that the learned potential PET-MAD proposed. Each functional has its own relaxations. Against measurements, the static permittivity of stress-free cells in r²SCAN+rVV10 had errors of −31 to +145% (8 values) in HfO2 and its alloys and −11 to +27% (6 values) in ZrO2 and its alloys."], "members": [{"member": "HfO2", "r²SCAN+rVV10": 18.0, "r²SCAN": 18.5, "PBEsol": 19.0, "LDA": 18.1, "HSE06": 17.9}, {"member": "ZrO2", "r²SCAN+rVV10": 20.4, "r²SCAN": 20.9, "PBEsol": 21.2, "LDA": 20.0, "HSE06": 20.2}], "agreement": {"margin": 0.2, "all methods": {"on_each_member's_sign": {"agree": 2, "disagree": 0}, "on_each_pair's_order": {"agree": 1, "disagree": 0}}, "r²SCAN against r²SCAN+rVV10": {"on_each_member's_sign": {"agree": 2, "disagree": 0}, "on_each_pair's_order": {"agree": 1, "disagree": 0}, "mean_difference": 0.5, "mean_absolute_difference_as_percent_of_the_mean_size": 2.6, "mean_absolute_difference_in_changes_between_members_as_percent_of_their_mean_size": 0.0}, "PBEsol against r²SCAN+rVV10": {"on_each_member's_sign": {"agree": 2, "disagree": 0}, "on_each_pair's_order": {"agree": 1, "disagree": 0}, "mean_difference": 0.9, "mean_absolute_difference_as_percent_of_the_mean_size": 4.7, "mean_absolute_difference_in_changes_between_members_as_percent_of_their_mean_size": 8.3}, "LDA against r²SCAN+rVV10": {"on_each_member's_sign": {"agree": 2, "disagree": 0}, "on_each_pair's_order": {"agree": 1, "disagree": 0}, "mean_difference": -0.15, "mean_absolute_difference_as_percent_of_the_mean_size": 1.3, "mean_absolute_difference_in_changes_between_members_as_percent_of_their_mean_size": 20.8}, "HSE06 against r²SCAN+rVV10": {"on_each_member's_sign": {"agree": 2, "disagree": 0}, "on_each_pair's_order": {"agree": 1, "disagree": 0}, "mean_difference": -0.15, "mean_absolute_difference_as_percent_of_the_mean_size": 0.8, "mean_absolute_difference_in_changes_between_members_as_percent_of_their_mean_size": 4.2}}}]}